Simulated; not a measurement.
{"property": "hyperfine couplings of a paramagnetic defect, as ESR and ENDOR would see them", "host": "polar orthorhombic HfO₂", "formula": "HfO2", "defect": "an interstitial H next to an interstitial O", "symbol": "H_i–O_i", "charge": 0, "spin_S": "1/2", "method": "Every coupling is calculated by DFT, and not measured, in the plane-wave PAW program VASP 6.6.1 (a patched build), with the tensors as in Szász, Hornos, Marsman and Gali (Phys. Rev. B 88, 075202). Each is under its method's name: the screened hybrid HSE06; DD-PBE0, an unscreened hybrid with a share of 1/ε∞ = 0.212 of exact exchange (with ε∞ from r²SCAN in our DFT code); the meta-GGA r²SCAN; or the GGA PBEsol. With less exact exchange a trapped carrier tends to spread further. The cell has 144 sites, on r²SCAN's lattice from our DFT code, with the Γ point alone, a cutoff of 400 eV and the PAW files H, Hf_sv and O. The starting structure and the spin came from an earlier search over sites, shapes and spins, in r²SCAN and HSE06 in our DFT code. HSE06 relaxed it at that spin, aiming at forces under 0.05 eV/Å. Each method was then made self-consistent at that one structure and spin, from HSE06's orbitals. The contact term includes VASP's perturbative term for the core's polarisation at O, which VASP finds with a GGA's potential in every method. It leaves out the frozen core's polarisation at Hf. No quadrupole coupling is given for Hf, as the field gradient there depends too much on the PAW file or on spin–orbit coupling. The calculation is scalar-relativistic, with no spin–orbit coupling, and so has no g shift and no orbital term. It has no vibrations either. Nuclear spins, moments and abundances are from EasySpin's table, after Stone (IAEA INDC(NDS)-0658 and 0650).", "lab_check": "For nuclei other than transition-metal guests' own, the method passed its check against 73 measured couplings of 45 centres: HSE06's median error in a coupling's size was 7%, with 65 within 30%. DD-PBE0's was 7%, r²SCAN's 10% and PBEsol's 19%. HSE06's median error in 16 measured quadrupole couplings' sizes was 8%, and 58 of 71 centres had the point group of their source's model. Signs weren't checked, and many of the measured values were read from abstracts or from others' tables. Another 8 measured centres have no finished calculation.", "known_error": "In tests in HSE06 on a few centres, the largest coupling of the atom with the most spin changed by up to 7% in a cell twice as large (5 centres, in SiC, AlN, Si₃N₄ and HfO₂), by up to 3% with a higher cutoff and finer grids (9 centres), and by under 1% when relaxed further (10). In the first two of those tests, weaker couplings changed by up to 11% and 6%. All of those were at the Γ point. For five more centres in smaller cells of InGaZnO₄, In₂O₃ and ZnO, three of them at a mean-value point, the higher cutoff and finer grids changed none by over 4%. In narrower gaps the spin reaches further, and the errors are larger: for Se⁺ in Si, in PBEsol, 512 sites on a mesh changed the nearest Si's coupling by about 20%, and a weaker one by over a factor of two. Each PAW file was tested on a few small radicals or free ions, against all-electron X2C in PySCF in the same functional, with the coupling's operator by our own code. Each isotope below has VASP's error in a for the worst test with s-like spin, and for the worst with pure p or d spin, whose a comes from polarisation alone, where there was such a test. Those errors are percentages of the all-electron HSE06 value, and a positive one lies on the side away from zero. With p or d spin, much of r²SCAN's and PBEsol's difference from HSE06 in a is this error in the core's treatment, so b and the atoms' spins compare the functionals more fairly. The field gradients weren't tested in that way. Quadrupole couplings of B, Zn, Ga, Ge and In may be somewhat off. Searching 61 defects again, with three times the random moves, found a lower state at 7 of their 183 stable charges (4%).", "definitions": "Couplings are for H = S·A·I, with the state's whole spin S, and include the sign of the isotope's magnetic moment. The isotropic part a is the contact term. The axial part b is half of the dipolar principal value of largest size, so an axial tensor has a + 2b along its axis and a − b across it. At g = 2, 28.0 MHz splits a line by 1 mT. Vzz is the electric field gradient's principal value of largest size, and η is |Vxx − Vyy|/|Vzz|. In the methods other than HSE06, b and Vzz are from the principal values whose axes lie nearest to HSE06's. An atom's spin is the net spin, in electrons, of all the space that is nearer to it than to any other atom, so a vacancy's is shared among its neighbours. The parts by angular momentum are those within its PAW sphere, which misses much of a diffuse orbital and can take in some of a neighbour's. Places are in Å from the defect's middle. They and the axes are in the Cartesian frame of the primitive cell below. A small v is a vacancy.", "notes": ["In the search this charge was never the lowest, at any Fermi level in the gap, so it would be seen only out of equilibrium, as after light or irradiation.", "In the search for starts this host's cell held electrons even around isovalent Zr, so a weakly held electron may be partly the host's own."], "structure_in_HSE06": {"in_words": "One O lies between the sites, with 4 O at 2.05 to 2.49 Å and 3 Hf at 2.08 to 2.22 Å. One O lies between the sites, with 1 H at 0.99 Å, 3 Hf at 2.14 to 2.40 Å and 6 O at 2.29 to 2.77 Å. One H lies between the sites, with 1 O at 0.99 Å. A 3-fold site of O is empty, 1.21 Å from the O, 1.15 Å from the O and 2.07 Å from the H. A host's atom between the sites, with an empty site beside it, has sometimes just swung aside, with its bonds whole.", "atoms_as_element_x_y_z_spin": ["O -0.14 -0.65 1.52 0.55", "O -0.09 0.33 -0.55 0.01", "H 0.38 0.74 -1.31 0.00", "O 1.38 0.19 -2.41 0.00", "O -1.50 -0.51 3.05 0.42", "Hf 0.75 1.24 1.19 0.00", "Hf -2.00 -1.49 1.12 -0.01", "Hf 0.39 -1.49 -1.65 0.00", "Hf 0.37 -1.41 3.54 -0.01", "O -0.60 2.23 -2.73 0.00", "O -0.86 -2.59 -0.26 0.01", "O 1.28 0.39 3.11 0.00", "O -1.38 -0.46 -2.38 0.00", "O -0.99 2.51 -0.24 0.00", "Hf -2.15 1.21 -1.42 0.00", "O -0.77 -2.93 2.32 0.00", "O 1.75 2.61 -0.23 0.00", "O -2.70 0.25 0.38 0.00", "O 2.45 0.27 0.38 0.01", "Hf 3.02 1.30 -1.48 0.00", "O 1.73 -2.34 -0.26 0.00", "O 1.94 -2.38 2.29 0.00", "Hf 0.75 1.28 -4.07 0.00", "O 1.97 2.62 -2.76 0.00", "Hf 0.36 3.65 -1.43 0.00"]}, "spin_on_all_atoms_by_element": {"HSE06": {"H": 0.0, "Hf": -0.03, "O": 1.02}, "DD-PBE0": {"H": 0.0, "Hf": -0.02, "O": 1.02}, "r²SCAN": {"H": 0.0, "Hf": -0.02, "O": 1.02}, "PBEsol": {"H": 0.0, "Hf": -0.01, "O": 1.01}}, "isotopes": {"¹⁷O": {"I": "5/2", "γ/2π_MHz/T": -5.774, "Q_barn": -0.0256, "natural_abundance_percent": 0.038, "tests_on_radicals": {"with s-like spin": {"all_electron_a_in_HSE06_MHz": -275, "VASP's_error_percent": {"HSE06": 3, "r²SCAN": 15, "PBEsol": 6}}, "with pure p spin": {"all_electron_a_in_HSE06_MHz": -58.8, "VASP's_error_percent": {"HSE06": 5, "r²SCAN": 69, "PBEsol": 19}}, "VASP's_error_in_b_in_HSE06_percent": 2}}, "¹H": {"I": "1/2", "γ/2π_MHz/T": 42.577, "natural_abundance_percent": 99.9885, "tests_on_radicals": {"with s-like spin": {"all_electron_a_in_HSE06_MHz": 1440, "VASP's_error_percent": {"HSE06": 0, "r²SCAN": 1, "PBEsol": 0}}}}, "¹⁷⁷Hf": {"I": "7/2", "γ/2π_MHz/T": 1.728, "Q_barn": 3.37, "natural_abundance_percent": 18.6, "tests_on_radicals": {"with pure d spin": "none", "with s-like spin": {"all_electron_a_in_HSE06_MHz": 511, "VASP's_error_percent": {"HSE06": 10, "r²SCAN": 10, "PBEsol": 12}}, "VASP's_error_in_b_in_HSE06_percent": -7}}}, "about_the_shells": "No symmetry was imposed on the runs. The approximate point group has those of the crystal's operations that keep the nearby atoms within 0.07 Å (0.2 Å in a flexible network, if its bonds match), and the main spins and their couplings within 15%, in HSE06 or on a mesh if one was run. Spins and tensors are averaged over it, since the supercell and its k-point often have less symmetry than the defect. Where they split like nuclei by more than that, the group found is too low. A shell is the nuclei of one element that lie about as far from the defect's middle and whose principal values match within about 5% of the largest, by symmetry or by chance. Its values are their mean, and its place, neighbours and axis are those of one of them. Only the defect's own atoms, those with the most spin and the most strongly coupled are given, and none that lies nearly as close to the defect's image in the next cell. The values are for one frozen structure, whose spin can be gathered on fewer atoms than ESR finds. A real centre that hops or tunnels between like distortions shows their average, and one on another of the host's sites may differ.", "approximate_point_group": "C1", "shells": [{"nucleus": "¹⁷O", "count": 1, "role": "the defect's own and the one with the most spin in HSE06", "place_Å": "-0.14 -0.65 1.52", "neighbours": "2 O at 2.05 to 2.29 Å and 3 Hf at 2.08 to 2.22 Å", "spin_on_each_atom": {"HSE06": 0.552, "DD-PBE0": 0.544, "r²SCAN": 0.53, "PBEsol": 0.489}, "spin_in_its_sphere_in_HSE06": {"s": 0.01, "p": 0.472}, "isotropic_a_MHz": {"HSE06": -54.6, "DD-PBE0": -51.0, "r²SCAN": -82.9, "PBEsol": -35.4}, "core's_part_of_a_in_HSE06_MHz": 77.7, "axial_b_MHz": {"HSE06": -90.2, "DD-PBE0": -89.0, "r²SCAN": -86.8, "PBEsol": -77.8}, "principal_values_in_HSE06_MHz": [-235, 36.0, 35.2], "axis_of_b_in_HSE06": "-0.56 0.27 0.78", "quadrupole_coupling_eQVzz/h_MHz": {"HSE06": -8.25, "DD-PBE0": -8.11, "r²SCAN": -7.74, "PBEsol": -6.8}, "η_in_HSE06": 0.12}, {"nucleus": "¹⁷O", "count": 1, "role": "the defect's own", "place_Å": "-0.09 0.33 -0.55", "from_the_nearest_atom_with_the_most_spin_Å": 2.29, "neighbours": "1 H at 0.99 Å and 3 Hf at 2.14 to 2.40 Å", "spin_on_each_atom": {"HSE06": 0.014, "DD-PBE0": 0.015, "r²SCAN": 0.017, "PBEsol": 0.02}, "spin_in_its_sphere_in_HSE06": {"s": 0.001, "p": 0.013}, "isotropic_a_MHz": {"HSE06": -10.2, "DD-PBE0": -10.2, "r²SCAN": -11.1, "PBEsol": -9.33}, "core's_part_of_a_in_HSE06_MHz": 2.05, "axial_b_MHz": {"HSE06": -2.92, "DD-PBE0": -2.99, "r²SCAN": -3.44, "PBEsol": -3.77}, "principal_values_in_HSE06_MHz": [-16.1, -7.47, -7.14], "axis_of_b_in_HSE06": "0.37 -0.62 0.69", "quadrupole_coupling_eQVzz/h_MHz": {"HSE06": -4.56, "DD-PBE0": -4.55, "r²SCAN": -4.64, "PBEsol": -4.08}, "η_in_HSE06": 0.28}, {"nucleus": "¹H", "count": 1, "role": "the defect's own", "place_Å": "0.38 0.74 -1.31", "from_the_nearest_atom_with_the_most_spin_Å": 3.2, "neighbours": "1 O at 0.99 Å and 1 Hf at 2.26 Å", "spin_on_each_atom": {"HSE06": 0.003, "DD-PBE0": 0.003, "r²SCAN": 0.003, "PBEsol": 0.004}, "spin_in_its_sphere_in_HSE06": {"s": 0.001}, "isotropic_a_MHz": {"HSE06": 4.03, "DD-PBE0": 4.23, "r²SCAN": 4.64, "PBEsol": 5.41}, "axial_b_MHz": {"HSE06": 2.23, "DD-PBE0": 2.23, "r²SCAN": 2.34, "PBEsol": 2.43}, "principal_values_in_HSE06_MHz": [8.48, 2.44, 1.16], "axis_of_b_in_HSE06": "-0.37 -0.39 0.84"}, {"nucleus": "¹⁷O", "count": 1, "place_Å": "-1.50 -0.51 3.05", "from_the_nearest_atom_with_the_most_spin_Å": 2.05, "neighbours": "1 O at 2.05 Å and 3 Hf at 2.09 to 2.22 Å", "spin_on_each_atom": {"HSE06": 0.417, "DD-PBE0": 0.417, "r²SCAN": 0.412, "PBEsol": 0.403}, "spin_in_its_sphere_in_HSE06": {"s": 0.011, "p": 0.359}, "isotropic_a_MHz": {"HSE06": -65.0, "DD-PBE0": -61.0, "r²SCAN": -82.4, "PBEsol": -43.4}, "core's_part_of_a_in_HSE06_MHz": 59.3, "axial_b_MHz": {"HSE06": -69.0, "DD-PBE0": -68.8, "r²SCAN": -67.9, "PBEsol": -64.1}, "principal_values_in_HSE06_MHz": [-203, 4.33, 3.78], "axis_of_b_in_HSE06": "-0.66 -0.15 0.73", "quadrupole_coupling_eQVzz/h_MHz": {"HSE06": -5.53, "DD-PBE0": -5.52, "r²SCAN": -5.36, "PBEsol": -5.14}, "η_in_HSE06": 0.13}, {"nucleus": "¹⁷⁷Hf", "count": 1, "place_Å": "-2.00 -1.49 1.12", "from_the_nearest_atom_with_the_most_spin_Å": 2.08, "neighbours": "7 O at 2.02 to 2.24 Å", "spin_on_each_atom": {"HSE06": -0.014, "DD-PBE0": -0.013, "r²SCAN": -0.013, "PBEsol": -0.01}, "spin_in_its_sphere_in_HSE06": {"s": -0.001, "p": -0.001, "d": -0.013}, "isotropic_a_MHz": {"HSE06": -23.0, "DD-PBE0": -22.0, "r²SCAN": -21.6, "PBEsol": -18.2}, "axial_b_MHz": {"HSE06": -0.57, "DD-PBE0": -0.54, "r²SCAN": -0.56, "PBEsol": -0.44}, "principal_values_in_HSE06_MHz": [-24.1, -23.0, -21.8]}, {"nucleus": "¹⁷⁷Hf", "count": 1, "place_Å": "0.37 -1.41 3.54", "from_the_nearest_atom_with_the_most_spin_Å": 2.22, "neighbours": "8 O at 2.07 to 2.25 Å", "spin_on_each_atom": {"HSE06": -0.01, "DD-PBE0": -0.009, "r²SCAN": -0.009, "PBEsol": -0.006}, "spin_in_its_sphere_in_HSE06": {"s": -0.001, "p": -0.001, "d": -0.01}, "isotropic_a_MHz": {"HSE06": -21.8, "DD-PBE0": -20.8, "r²SCAN": -19.8, "PBEsol": -16.4}, "axial_b_MHz": {"HSE06": -1.04, "DD-PBE0": -1.0, "r²SCAN": -1.0, "PBEsol": -0.85}, "principal_values_in_HSE06_MHz": [-23.8, -21.3, -20.1], "axis_of_b_in_HSE06": "0.65 -0.52 0.55"}, {"nucleus": "¹⁷⁷Hf", "count": 1, "place_Å": "0.75 1.24 1.19", "from_the_nearest_atom_with_the_most_spin_Å": 2.12, "neighbours": "8 O at 2.09 to 2.58 Å", "spin_on_each_atom": {"HSE06": -0.002, "DD-PBE0": -0.001, "r²SCAN": -0.001, "PBEsol": 0.001}, "spin_in_its_sphere_in_HSE06": {"d": -0.002}, "isotropic_a_MHz": {"HSE06": -12.2, "DD-PBE0": -11.8, "r²SCAN": -13.0, "PBEsol": -10.7}, "axial_b_MHz": {"HSE06": 0.6, "DD-PBE0": 0.6, "r²SCAN": 0.58, "PBEsol": 0.61}, "principal_values_in_HSE06_MHz": [-13.3, -12.3, -11.0]}, {"nucleus": "¹⁷⁷Hf", "count": 1, "place_Å": "-2.28 1.36 3.60", "from_the_nearest_atom_with_the_most_spin_Å": 3.6, "neighbours": "7 O at 2.09 to 2.21 Å", "spin_on_each_atom": {"HSE06": 0.002, "DD-PBE0": 0.002, "r²SCAN": 0.002, "PBEsol": 0.004}, "spin_in_its_sphere_in_HSE06": {"d": 0.002}, "isotropic_a_MHz": {"HSE06": -11.1, "DD-PBE0": -10.9, "r²SCAN": -12.7, "PBEsol": -11.1}, "axial_b_MHz": {"HSE06": 0.77, "DD-PBE0": 0.78, "r²SCAN": 0.72, "PBEsol": 0.74}, "principal_values_in_HSE06_MHz": [-12.2, -11.6, -9.6], "axis_of_b_in_HSE06": "0.02 0.89 -0.46"}], "agreement_between_methods": {"about": "Each is against HSE06. The overlap is 1 − Σ|s − s′|/Σ(|s| + |s′|) over all atoms, and is 1 where their spins are the same. The counts and the mean are over the shells above that have a principal value of 5 MHz or more in HSE06, and the mean is of the changes' sizes, in the principal value whose axis lies nearest to that of HSE06's largest. DD-PBE0 has nearly HSE06's share of exact exchange in this host, so their agreement is little test.", "DD-PBE0": {"overlap_of_the_atoms'_spins": 0.99, "shells_with_the_same_sign_of_a": "8 of 8", "same_strongest_shell": true, "mean_change_in_the_largest_principal_value_percent": 3}, "r²SCAN": {"overlap_of_the_atoms'_spins": 0.97, "shells_with_the_same_sign_of_a": "8 of 8", "same_strongest_shell": true, "mean_change_in_the_largest_principal_value_percent": 9}, "PBEsol": {"overlap_of_the_atoms'_spins": 0.93, "shells_with_the_same_sign_of_a": "8 of 8", "same_strongest_shell": true, "mean_change_in_the_largest_principal_value_percent": 15}}, "host_crystal": {"space_group": "Pca2_1", "primitive_cell_Å": ["0.0000 5.0301 0.0000", "0.0000 0.0000 5.0588", "5.2461 0.0000 0.0000"], "supercell_matrix": [[-2, 1, -1], [1, -2, -1], [-1, -2, 1]], "nearest_image_Å": 12.4}, "run_times": ["a rough start in PBEsol or PBEsol+U, an HSE06 relaxation, and the couplings in HSE06 and then in the three other methods, in VASP (146 atoms): 4,858 s on 16 vCPUs (Intel Xeon)."]}